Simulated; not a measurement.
{"formula": "Bi25FeO40", "space_group": "P23", "property": "piezoelectric response", "method": {"name": "r²SCAN+U (U = 2.5 eV on Fe), from the Berry phases and stresses of strained cells, the Born charges and the vibrations at Γ, at 0 K", "program": "dft", "known_error": "In our tests of r²SCAN on three crystals like wurtzite, d₃₃ was 2 to 20% from the measured one, and a soft crystal's coefficients, or those whose electrons' and atoms' parts largely cancel, can be much further off; none of those tests was on a magnet."}, "notes": ["But for a few atoms, the crystal's cell is nearly 2 copies of a smaller one. The smaller cell's bands and phonon branches are folded into this one's zone, so a gap may be direct, or a state or mode lie at Γ, only by that folding.", "The values leave out spin–orbit coupling.", "The remaining notes are on the crystal's structure and ground state.", "In our tests on oxides, the gap in r²SCAN with a U missed measured ones by 0.5 eV on average, and was about as often too wide as too narrow.", "r²SCAN+U can choose the wrong magnetic order, or give one to a crystal that really has none."], "caution": "Some of these results are doubtful; see the notes after them.", "values": {"largest_longitudinal_e_C_per_m2": null, "largest_longitudinal_d_pC_per_N": null, "largest_shear_d_pC_per_N": null, "size_of_hydrostatic_d_pC_per_N": null, "largest_longitudinal_g_mV_m_per_N": null, "largest_thickness_coupling_k2_percent": null, "largest_shear_thickness_coupling_k2_percent": null, "largest_clamped_film_e31f_C_per_m2": null, "largest_harvesting_figure_GPa": null, "e_C_per_m2": null, "d_pC_per_N": null}, "structure": {"cell": {"a": 10.254}, "sites": [["Bi", "1a", 0, 0, 0], ["Bi", "12j", 0.0165, 0.1799, 0.3239], ["Bi", "12j", 0.1849, 0.4857, 0.6733], ["Fe", "1b", 0.5, 0.5, 0.5], ["O", "4e", 0.1854, 0.1854, 0.1854], ["O", "4e", 0.3926, 0.3926, 0.3926], ["O", "4e", 0.6925, 0.6925, 0.6925], ["O", "4e", 0.8875, 0.8875, 0.8875], ["O", "12j", 0.0113, 0.3676, 0.7428], ["O", "12j", 0.1356, 0.2493, 0.4873]], "relaxed_in": "r²SCAN+U (U = 2.5 eV on Fe)", "starting_structure": "a calculated one from the Materials Project"}, "ground_state": {"method": "r²SCAN+U", "program": "dft", "energy_above_hull_meV_per_atom": 12, "magnetic_order": "ferromagnetic", "kind_of_order_is_decided_in_this_method": false}, "notes_on_the_results": {"notes": ["No reliable coefficients were found. The lowest vibration at Γ has a frequency of 19i cm⁻¹, which is within its error of zero, so the calculation can't tell whether the crystal would distort. That vibration's kinetic energy is 87% Bi and 11% O.", "The remaining notes are on the crystal's structure and ground state.", "The magnetic order is undecided, since the lowest states are too close to rank with confidence. The spins lie 10.3 Å or more apart and hardly couple, so they would be paramagnetic at all but the lowest temperatures."]}, "run_times": {"this_property": ["r²SCAN+U finite-difference Γ-point phonons with their ground state (66 atoms, 3×3×3 k-mesh, spin-polarised): 1.8 min on one H100 GPU.", "r²SCAN+U single point with Berry-phase polarisation (66 atoms, 4×4×4 k-mesh, spin-polarised): 6.9 min on 4 vCPUs (Intel Xeon Platinum 8488C).", "r²SCAN+U single point with Berry-phase polarisation, 22 runs (66 atoms, 4×4×4 k-mesh, spin-polarised): 2.8 to 11 min each on 16 vCPUs, summing to 1.8 h.", "r²SCAN+U single point with Berry-phase polarisation, 12 runs (66 atoms, 4×4×4 k-mesh, spin-polarised): 12 to 14 s each on one H100 GPU, summing to 2.5 min.", "HSE06 single point (66 atoms, 3×3×3 k-mesh, spin-polarised): 9.1 min on 16 vCPUs (AMD EPYC).", "HSE06 DFPT permittivity and Born charges with their ground state (66 atoms, 3×3×3 k-mesh, further k-points of its own for the field's response, spin-polarised): 1.8 h on 32 vCPUs (Intel Xeon).", "Together these used 91 vCPU-hours and 4.4 min of an H100."]}}